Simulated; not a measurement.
{"film": "amorphous In–Ga–Sn–Zn oxide (In:Ga:Sn:Zn = 2:1:1:2)", "defect": "one H in an oxygen vacancy", "series": "Single H atoms in oxygen vacancies in amorphous In–Ga–Sn–Zn oxide (In:Ga:Sn:Zn = 2:1:1:2), from site to site", "method": "Plane-wave PAW DFT in our DFT code, at the one k-point (¼, ¼, ¼) and at the film's own fixed lattice. r²SCAN found the structures, with the middle of a smooth cutoff at 330 eV in the searches and then at 540 eV. HSE06, DD-PBE0 and HISS are single points at those structures, at 510 eV. DD-PBE0 has 1/ε∞ = 0.259 of exact exchange, by the film's calculated ε∞, and HISS is a double range-separated hybrid. An even number of electrons was relaxed without spin, and then tested for a lower magnetic state in r²SCAN, but in the hybrids only at saddles with a narrow gap. \"HSE06, relaxed\" is no single point, but has each structure converged again in HSE06. At each charge DFT relaxed starting structures about the site, and for a full shell that stayed there a learned potential proposed more. The lowest form at the site was taken, which needn't be the lowest in the cell. Where hops were searched, it then settled, step by step, into any lower minimum that it reaches with its electrons kept, either over less than 0.2 eV or, if that minimum is no hop away, by a way no higher than its lowest hop. Values are for the settled form unless they say otherwise. Only forms with the H on metal were searched, and a hydroxyl beside trapped electrons may lie lower, as one did by 1.1 eV in r²SCAN in a cell of amorphous SnO₂. Further electrons count as the defect's if a metal within 4.2 Å of the H has a good share of them, so their trap may be a new bond beside it. Some starts at −1 moved metals, an O or the H by 1 to 3 Å to make room for one, and how fast such a form arises is unknown. The learned potential followed up only the first round of those starts, and only where that gave a new or lower form. A formation energy has the Fermi level at the conduction edge, counts O from ½O₂ and H from ½H₂ at rest, and has Kumagai and Oba's correction for a charge's images. A level (q/q′) is the Fermi level at which those charges tie. Levels are counted from the same method's conduction edge in the perfect cell, with its atoms at rest, so a negative one is in the gap and a positive one in the band. That edge is at Γ, from a 2×2×2 mesh. Electrons that spread over more than a quarter of the atoms are the band's, and give no value. Atoms' shares and charges, lengths and harmonic wavenumbers are r²SCAN's. A free energy adds the ideal gas and three modes for each atom that comes or goes, and no other change in the film's vibrations or edges. To see whether the glass itself had relaxed, each full shell's form was undone, with any missing O put back in the best of up to 25 holes. A form one hop away wasn't, and may include such a gain. It's the end of one of the lowest few hops, and others may end lower. A metal counts as bonded to O and to H within 2.65 and 2.45 Å for In, 2.35 and 2.2 Å for Ga, 2.6 and 2.35 Å for Sn and 2.5 and 2.25 Å for Zn. A bond to O is broken or made if it passes that by 0.15 Å on both sides. Coordinates are in Å from the O, the vacant site, the H or the middle of two H.", "film's_making": "The film is modelled by 6 cubic and periodic cells of 145 atoms, with no surface and no hydrogen of their own. They're fully oxidised (In at +3, Ga at +3, Sn at +4, Zn at +2), so no cation dopes them, and they have no carriers. A learned potential cooled each from a melt, at 30 K/ps from 1,900 to 700 K, at no pressure. Its cations began mixed at random, and cells so small can't show whether they would separate. 1 more of this film's cells was dropped for beginning to crystallise. r²SCAN relaxed the cells to zero pressure, though a cube keeps a shear stress, mostly of 1 to 2 GPa, and aged them: it put a vacancy (neutral, and +2) or a proton at each O, or a hydride beside each metal atom, relaxed, undid that and relaxed again, and kept forms that were over 0.04 eV lower with no O–O or metal–metal bond. A wider search can still find lower ones. A sputtered or ALD film isn't made so, and its structure may differ.", "known_errors": "A random sample of defects was repeated, across some tens of amorphous oxides of In or Sn with various other cations. At the same structures, 34 r²SCAN levels differed in VASP by 0.03 eV, and 70 formation energies by 0.05 (root mean squares; 2 and 4% of the gap). From each method's conduction edge, 136 levels lay on average 0.53 eV higher in r²SCAN than in the RPA with G₀W₀'s edge, and 0.38 higher in HSE06 (20 and 14% of G₀W₀'s gap). DD-PBE0's and HISS's differed from the RPA's by 2 and 4% of it (root mean squares), though their gaps are 19 and 23% wider. None of those was a one-electron level, or that of a hydroxyl's own search. The following tests are of the same methods in amorphous In–Ga–Zn oxides, and not in this film. At 34 sites r²SCAN's search was repeated with twice the effort and another seed. Of their 60 forms, 49 kept their energy within 0.05 eV. Seven came out lower, by up to 0.4 eV (about 30% of r²SCAN's gap), and four higher, by up to 0.75. Forms in five compositions were relaxed again in cells eight times as large, in r²SCAN at the lower cutoff and with no new search. Some bare vacancies then gave their electrons to the band, and fell by 0.4 to 1.5 eV (30% of r²SCAN's gap or more), so the small cell can hold forms that a film wouldn't. They were all three neutral ones whose filled level lay within 0.3 eV of the conduction edge, three of 13 from there to 0.7, and seven of nine at +1 within 0.6, but none of 13 deeper forms. With electrons kept at the defect, 39 levels moved by 0.05 eV (root mean square; 4% of that gap), and 81 formation energies by 0.06, but 20 others, in which more than five atoms move over 0.5 Å, by 0.18 (15%). Those tests were made before starts that rearrange the film were added at −1. With about twice the starts, that form's energy then stayed within 0.05 eV at 11 of 16 sites, fell at two, by up to 0.7 eV (about half of r²SCAN's gap), and rose at three, by up to 0.5. In cells eight times as large, 20 forms with two electrons trapped beside one H were relaxed again too. Five of the nine whose filled level lay over r²SCAN's conduction edge or within 0.3 eV of it gave them to the band, but none of 11 deeper ones. With their electrons kept, their levels moved by 0.05 eV (root mean square; 3% of r²SCAN's gap).", "lab_check": "Nothing that this method gives for defects in this film has been checked against measurements. Against six measured amorphous oxides with Sn or Mg, HSE06's gaps were on average 31% too narrow, and HISS's and DD-PBE0's 12 and 15% off (root mean squares). What follows is of the same method in oxides of In, Ga and Zn alone. We found no measured thermodynamic level or formation energy of this defect in an amorphous film, so those and their trends with composition are unchecked. In crystalline ZnO, r²SCAN makes H on an O site a shallow donor, as is observed. Five of hydrogen's harmonic wavenumbers in crystalline ZnO and In₂O₃ were 5.3% from measured ones in r²SCAN (root mean square, with the stretches' anharmonicity taken out), which just misses our bar of 5%. This defect's two were 8% low and 5% high. HSE06's gap of amorphous InGaZnO₄ is 21% under measured ones, and DD-PBE0's and HISS's are 8 to 9% over.", "cell": {"atoms": "In20 Ga10 Sn10 Zn20 O85", "side_Å": 12.19, "film's_density_g/cm³": 6.36}, "site": "cell 3, site 115 (InGaZn2), an O that was chosen at random, apart from its cell's others", "that_O_in_the_perfect_film": {"its_metals_(and_how_many_O_each_has)": "Ga at 1.84 Å (4 O), Zn at 2.03 Å (4 O), In at 2.19 Å (6 O), Zn at 2.37 Å (5 O)", "Bader_charge_e": -1.3, "electron's_potential_energy_over_the_mean_at_O_eV": -0.09, "atoms_within_3.5_Å_xyz": "O 0.00 0.00 0.00; Ga 0.67 1.70 0.22; Zn -0.22 -0.41 1.98; In 1.00 -1.60 -1.10; Zn -1.98 -1.30 -0.15; O 0.72 1.91 2.07; O -0.96 -2.34 -1.46; O 2.26 1.64 -0.87; O -1.53 -1.90 1.64; O 1.14 -2.79 0.71; O 1.64 -0.66 2.59; O 1.04 -0.71 -3.03; O -0.01 3.29 -0.30; O -3.34 0.24 0.02"}, "cell's_gap_eV": {"r²SCAN": 1.31, "HSE06": 2.4, "DD-PBE0": 3.19, "HISS": 3.33, "HSE06, relaxed": 2.49}, "calculated_static_permittivity_in_the_correction": 14.9, "charges": [{"charge": "+1", "starting_structures": "28", "hydrogen_is": "H on metal", "hydrogen": [{"nearest_O_Å": 2.657, "its_metals": "Zn at 1.61 Å (3 O), Zn at 1.75 Å (4 O)", "Bader_charge_e": -0.42}], "from_the_chosen_site_Å": 0.78, "film's_change": {"furthest_move": "O by 2.07 Å", "move_over_0.5_Å": "6 O, 1 Ga and 1 Zn", "bonds_broken": "3 In–O, 2 Ga–O and 2 Zn–O", "bonds_made": "3 In–O, 3 Ga–O, 1 Sn–O and 4 Zn–O"}, "atoms_within_3.5_Å_xyz": "H 0.00 0.00 0.00; Zn 0.43 0.05 1.55; Zn -1.34 -1.07 -0.38; O -0.24 -1.98 -1.75; In 1.82 -1.55 -1.54; O -2.88 0.27 -0.23; O 1.21 1.98 1.76; O 1.60 -2.51 0.39; O -1.51 -2.31 1.19; O 2.54 1.15 -1.19; O 2.28 -0.48 2.16; O -0.74 0.01 3.13; O -1.74 2.57 0.95; Ga 2.32 2.28 0.30", "H's_wavenumbers_cm⁻¹": [1599, 1014, 584], "formation_energy_eV": {"r²SCAN": 2.85, "HSE06": 2.86, "DD-PBE0": 3.22, "HISS": 3.51, "HSE06, relaxed": 2.88}, "of_which_the_images'_correction_in_r²SCAN_eV": 0.11, "to_add_for_a_free_energy_eV": {"note": "Those two gases can't be in equilibrium together. In H₂, water sets a far lower potential for O, which wasn't calculated."}}, {"charge": "0", "starting_structures": "10, of which 7 gave electrons to the conduction band", "hydrogen_is": "H on metal", "hydrogen": [{"nearest_O_Å": 2.833, "its_metals": "Ga at 1.58 Å (3 O)", "Bader_charge_e": -0.44}], "trapped_electrons": {"of_the_highest_filled_level": "In with 4 O has 21% (and gains 0.41 e), In with 4 O has 15% (and gains 0.27 e)", "closest_of_those_metals": "In–In at 3.05 Å, against 3.54 in the perfect film"}, "from_the_chosen_site_Å": 0.49, "film's_change": {"furthest_move": "O by 1.21 Å", "move_over_0.5_Å": "4 O, 2 In and 1 Zn", "bonds_broken": "4 In–O, 1 Ga–O and 1 Zn–O", "bonds_made": "1 In–O, 1 Sn–O and 1 Zn–O"}, "trapped_electrons'_Kohn–Sham_level_eV": {"r²SCAN": -0.38, "HSE06": -0.97, "DD-PBE0": -1.71, "HISS": -1.61, "HSE06, relaxed": -0.98}, "formation_energy_eV": {"r²SCAN": 4.77, "HSE06": 4.69, "DD-PBE0": 4.71, "HISS": 5.06, "HSE06, relaxed": 4.67}}, {"charge": "−1", "starting_structures": "76, of which 43 gave electrons to the conduction band, 3 trapped their charge elsewhere in the film and 1 went to another place or bonding", "hydrogen_is": "H on metal", "hydrogen": [{"nearest_O_Å": 2.823, "its_metals": "Ga at 1.58 Å (3 O)", "Bader_charge_e": -0.45}], "trapped_electrons": {"of_the_highest_filled_level": "In with 4 O has 19% (and gains 0.62 e), In with 4 O has 17% (and gains 0.53 e)", "closest_of_those_metals": "In–In at 2.76 Å, against 3.54 in the perfect film"}, "from_the_chosen_site_Å": 0.6, "film's_change": {"furthest_move": "O by 1.29 Å", "move_over_0.5_Å": "5 O, 3 In and 1 Zn", "bonds_broken": "4 In–O, 1 Ga–O and 1 Zn–O", "bonds_made": "1 In–O, 1 Sn–O and 1 Zn–O"}, "atoms_within_3.5_Å_xyz": "H 0.00 0.00 0.00; Ga 0.92 1.26 0.25; Zn -1.72 -1.89 -0.16; Zn 0.03 -0.95 2.39; O 1.05 1.59 2.09; In 1.45 -2.09 -1.29; O 1.86 -0.93 2.00; O 0.27 2.86 -0.35; O 2.51 1.26 -0.82; O -3.02 -0.24 -0.08; O -2.01 2.00 1.14; O -1.14 -2.38 1.63; O -0.63 -2.74 -1.51; In 1.68 0.14 -2.89", "H's_wavenumbers_cm⁻¹": [1781, 658, 641], "trapped_electrons'_Kohn–Sham_level_eV": {"r²SCAN": -0.35, "HSE06": -0.98, "DD-PBE0": -1.71, "HISS": -1.56, "HSE06, relaxed": -1.05}, "formation_energy_eV": {"r²SCAN": 4.75, "HSE06": 4.36, "DD-PBE0": 4.03, "HISS": 4.29, "HSE06, relaxed": 4.3}, "of_which_the_images'_correction_in_r²SCAN_eV": 0.08, "to_add_for_a_free_energy_eV": {"note": "Those two gases can't be in equilibrium together. In H₂, water sets a far lower potential for O, which wasn't calculated."}}], "level_(+1/−1)_from_the_conduction_edge_eV": {"r²SCAN": 0.95, "HSE06": 0.75, "DD-PBE0": 0.41, "HISS": 0.39, "HSE06, relaxed": 0.71}, "stable_charge_at_the_conduction_edge,_before_any_hop": {"r²SCAN": "+1", "HSE06": "+1", "DD-PBE0": "+1", "HISS": "+1", "HSE06, relaxed": "+1"}, "those_methods_agree_on_it": true, "formation_energy_of_this_site's_vacancy_with_no_H,_before_any_settling_elsewhere,_by_charge_eV": {"+2": {"r²SCAN": 2.71, "HSE06": 2.82, "DD-PBE0": 3.52, "HISS": 3.88, "HSE06, relaxed": 2.89}, "0": {"r²SCAN": 4.15, "HSE06": 4.05, "DD-PBE0": 4.08, "HISS": 4.48, "HSE06, relaxed": 4.03}}, "energy_of_filling_it_from_H₂,_for_each_H,_with_electrons_at_the_conduction_edge_eV": {"from charge 0 to +1": {"r²SCAN": -1.3, "HSE06": -1.19, "DD-PBE0": -0.86, "HISS": -0.97, "HSE06, relaxed": -1.15}, "from charge +2 to +1": {"r²SCAN": 0.14, "HSE06": 0.04, "DD-PBE0": -0.31, "HISS": -0.37, "HSE06, relaxed": -0.01}}, "notes": ["At charge +1, the film doesn't go back once the defect is undone, but in r²SCAN stays 0.37 eV over where it began.", "At charge 0, in r²SCAN, the highest filled level lies over the conduction edge or within 0.6 eV of it, so in a larger cell the band may take its electrons.", "At charge 0, the program warns of unconfirmed_state in r²SCAN, HSE06, DD-PBE0, HISS and relaxed HSE06."], "note_on_the_runs": "A run of rough relaxations has up to four, with the time of all and the steps of the longest.", "run_times": ["rough r²SCAN relaxations of a search, in our DFT code, 56 runs (145 atoms): 51 to 4,144 s each on 4 vCPUs (AMD EPYC, AMD EPYC 9755, Intel Xeon).", "relaxations with a learned potential, and not DFT, 2 runs (145 atoms): 6 s each on one shared H100.", "r²SCAN relaxation and single point, in our DFT code, 5 runs (145 atoms): 116 to 1,506 s each on 8 vCPUs (AMD EPYC, Intel Xeon).", "single points in HSE06, DD-PBE0, HISS, with the search for lower states, in our DFT code, 4 runs (145 atoms): 36 to 149 s each on one H100.", "HSE06 relaxation and single point, in our DFT code, 4 runs (145 atoms): 22 to 60 s each on one H100.", "r²SCAN force constants by finite differences, in our DFT code, 3 runs (145 atoms): 175 to 306 s each on 8 vCPUs (AMD EPYC, AMD EPYC 9755).", "the molecule O₂ in each method, in our DFT code (2 atoms): 82 s on one H200.", "the molecule H₂ in each method, in our DFT code (2 atoms): 61 s on one H200.", "single points in r²SCAN, HSE06, DD-PBE0, HISS, with the search for lower states, in our DFT code (145 atoms): 113 s on one H100.", "single points in HSE06, with the search for lower states, in our DFT code (145 atoms): 32 s on one H100."]}